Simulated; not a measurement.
{"material": "amorphous Si₁₈Ge₁₃Se₄₇Te₂₂", "nominal_atomic_percent": {"Ge": 13.0, "Se": 47.0, "Si": 18.0, "Te": 22.0}, "how_its_cells_were_made": "A learned potential (a NEP) cooled 6 melts of about 100 atoms (starting temperature 1200 K) at 0.7 K/ps, under 0.3 GPa, and another, PET-MAD, annealed them. VASP, in r²SCAN+rVV10 without spin, then relaxed each glass's atoms and volume at 0 K. The melts were cooled under a load, which was chosen to bring six trial glasses near their measured densities. So fast a quench leaves more disorder than a real glass has, and the composition may really crystallise or unmix.", "cell": "Number 2 of 6. One cell's values scatter about the glass's.", "atoms_in_the_cell": {"Ge": 13, "Se": 47, "Si": 18, "Te": 22}, "structure": {"method": "A learned potential's quench, last relaxed in r²SCAN+rVV10 by our DFT code.", "cubic_cell_side_angstrom": 14.629, "positions_angstrom": {"Ge": [[9.43, 7.68, 1.81], [9.64, 8.66, 12.63], [9.69, 14.61, 2.64], [11.57, 13.08, 7.91], [11.9, 10.16, 0.92], [11.99, 9.82, 10.39], [8.64, 5.61, 10.82], [14.54, 2.29, 12.21], [7.45, 12.89, 7.76], [11.2, 4.59, 4.37], [2.96, 4.8, 14.29], [11.16, 0.59, 5.36], [3.83, 9.68, 14.09]], "Se": [[11.06, 0.72, 7.8], [12.59, 1.42, 11.16], [4.5, 6.04, 1.05], [9.54, 10.24, 10.88], [0.93, 5.48, 5.61], [1.59, 2.93, 10.61], [8.02, 13.6, 1.24], [3.31, 2.15, 5.13], [3.74, 7.88, 6.91], [6.09, 13.73, 5.95], [0.39, 0.61, 3.84], [9.93, 3.83, 11.83], [12.28, 12.51, 10.18], [12.37, 2.58, 4.63], [7.74, 11.22, 3.91], [8.86, 0.83, 4.62], [2.38, 13.16, 5.84], [6.28, 2.61, 2.03], [3.82, 0.78, 8.62], [7.63, 0.13, 9.27], [12.05, 9.29, 7.82], [9.45, 9.74, 0.16], [4.37, 10.45, 4.27], [0.03, 11.5, 3.25], [1.05, 13.9, 10.32], [2.89, 13.1, 1.97], [0.68, 9.33, 5.98], [9.84, 13.68, 12.48], [8.01, 4.95, 0.11], [7.72, 7.23, 12.3], [4.68, 3.45, 13.3], [6.67, 4.42, 10.17], [4.67, 5.11, 4.47], [9.71, 6.9, 9.16], [9.4, 3.44, 7.74], [0.32, 1.62, 7.37], [0.47, 7.11, 8.75], [13.73, 12.69, 6.93], [3.65, 4.5, 8.16], [7.04, 1.06, 12.77], [0.72, 10.48, 9.54], [8.83, 4.45, 3.87], [12.68, 4.5, 9.07], [6.93, 6.24, 6.9], [13.53, 4.36, 12.82], [11.4, 6.25, 6.11], [6.44, 2.51, 6.76]], "Si": [[1.52, 7.35, 6.74], [1.45, 13.23, 3.75], [14.27, 9.12, 8.0], [7.81, 13.97, 11.4], [12.09, 3.67, 11.12], [5.85, 4.26, 0.45], [1.63, 1.17, 9.17], [6.03, 11.49, 5.45], [8.73, 0.23, 14.09], [7.29, 4.26, 7.98], [1.66, 0.73, 5.74], [14.34, 12.46, 9.11], [4.21, 2.52, 7.19], [10.77, 5.22, 8.04], [6.15, 9.88, 2.88], [8.37, 3.51, 1.85], [1.36, 11.5, 1.38], [4.69, 5.86, 6.61]], "Te": [[6.14, 10.63, 7.84], [1.06, 1.11, 14.24], [10.5, 9.2, 3.76], [13.32, 9.53, 13.24], [2.72, 11.54, 12.51], [2.08, 9.1, 1.28], [12.99, 7.98, 3.37], [4.07, 7.83, 12.22], [10.22, 1.95, 0.81], [12.02, 12.87, 0.32], [5.98, 10.69, 0.47], [2.4, 5.93, 3.59], [1.78, 6.45, 12.63], [1.36, 3.39, 1.16], [11.93, 13.5, 3.22], [4.42, 13.67, 12.86], [11.79, 7.24, 12.71], [0.1, 12.34, 13.93], [12.42, 5.57, 2.27], [6.36, 11.96, 11.72], [6.97, 7.56, 3.0], [9.64, 11.57, 7.18]]}}, "density": {"method": "The volume that VASP's r²SCAN+rVV10 gave after the learned potential's quench.", "known_error": "It was about 4% under the measured density in 32 chalcogenide glasses and films.", "g_per_cm3": 4.23}, "thermal_conductivity": {"method": "Calculated by the harmonic theory of Allen and Feldman, in r²SCAN+rVV10 without spin, by our plane-wave PAW DFT code. That relaxed the cell's atoms again at its volume, to 0.003 eV/Å, and found its force constants by perturbation theory, at 300 eV and Γ. They were interpolated to 4×4×4 wavevectors, with the long-ranged forces of the Born charges. A mode's diffusivity sums its couplings to the others by the heat flux, and we gave that sum's delta function a Gaussian's standard deviation of 0.41 meV, which is four spacings of the lower half of the modes. The modes have Bose–Einstein statistics, and the structure is frozen at every temperature. Anharmonicity, the long free paths of sound waves, any electrons' heat and a film's interfaces are left out.", "known_error": "It usually reads low, and it failed its check on changes. For about 35 chalcogenide glasses and films at room temperature, it gave a median of about 0.75 of the measured value, and 0.6 to 1.15 for eight in ten. Most bulk selenides read about 0.7, as did Ge₂Sb₂Te₅, the best-measured film, while one laboratory's films and two Te-rich glasses mostly read high. It followed the changes among bulk Ge–Ga–Se glasses, but among like tellurides it did worse than assuming none. Other temperatures are unchecked, and many such glasses soften or crystallise below 600 K.", "at_300_k_w_per_m_k": 0.142, "along_x_y_and_z_at_300_k_w_per_m_k": [0.145, 0.142, 0.139], "by_temperature_w_per_m_k": {"100 K": 0.125, "150 K": 0.133, "200 K": 0.138, "250 K": 0.14, "300 K": 0.142, "400 K": 0.144, "500 K": 0.145, "600 K": 0.145}}, "dielectric_response": {"method": "Perturbation theory in r²SCAN+rVV10 by our DFT code, on one shifted k-point, with the ions' part from the harmonic modes at Γ. One soft mode can dominate that part in a cell.", "known_error": "These weren't checked against measurements, and defect levels in a quenched cell's gap can inflate them. In 99 chalcogenide cells the electronic constant was a median 6% above that of a method in VASP, and the static one 9%. In this cell, the program warned that the k-points may be too few for this response.", "electronic_dielectric_constant": 7.41, "static_dielectric_constant": 12.2, "mean_born_charges_e": {"Ge": 2.16, "Se": -1.33, "Si": 2.4, "Te": -0.41}}, "run_times": ["r²SCAN+rVV10 relaxation, perturbation theory with a field and Allen–Feldman sums in our DFT code (100 atoms): 1,019 s on 16 vCPUs (AMD EPYC)."]}